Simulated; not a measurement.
{"formula": "MgAl2O4", "space_group": "R3m", "property": "refractive index and optical absorption", "method": {"name": "r²SCAN by independent particles, moved to HSE06's gap, without excitons, local fields, phonons or spin–orbit coupling", "program": "dft", "known_error": "In our tests on 54 crystals with direct gaps over 1.2 eV, it missed the refractive index measured below the gap by 3% on average, while Abbe numbers were about a quarter too high, and absorption near the edge was often only half the measured."}, "notes": ["The onsets share the error of HSE06's gap. In our tests on 19 crystals other than halides to which it gave over 6 eV, HSE06 missed the measured gap, mostly an edge of absorption, by 0.65 eV on average, and was usually too narrow.", "The remaining notes are on the crystal's structure and ground state.", "The gap in r²SCAN is typically 20 to 30% too narrow, by our tests."], "values": {"refractive_index_at_long_wavelengths": 1.67, "electronic_permittivity": 2.79, "refractive_index_at_589_nm": 1.68, "birefringence_at_long_wavelengths": 0.0, "birefringence_at_589_nm": 0.0, "abbe_number": 78, "onset_of_direct_absorption_at_1_per_μm_eV": 6.7, "onset_above_band_gap_eV": 0.45, "onset_of_direct_absorption_at_10_per_μm_eV": 7.65, "direct_absorption_at_589_nm_per_μm": 0, "efficiency_of_an_ideal_solar_cell_0.5_μm_thick_by_direct_absorption_percent": 0.0}, "measured": ["Measured on MgAl2O4 (Fd-3m): electronic permittivity 3 (from n squared).", "Measured on MgAl2O4 (Fd-3m): electronic permittivity 2.77 (300 K, infrared reflectance).", "Measured on MgAl2O4 (Fd-3m): electronic permittivity 3 (square of refractive index).", "Measured on MgAl2O4 (Fd-3m): refractive index 1.718 (powder, at 589 nm, grain immersion).", "Measured on MgAl2O4 (Fd-3m): refractive index 1.72 (mean index).", "Measured on MgAl2O4 (spinel, Fd-3m): refractive index 1.72 (visible light)."], "structure": {"cell": {"a": 5.71, "c": 70.061}, "sites": [["Mg", "3a", 0, 0, 0], ["Mg", "3a", 0, 0, 0.0481], ["Mg", "3a", 0, 0, 0.1238], ["Mg", "3a", 0, 0, 0.1991], ["Mg", "3a", 0, 0, 0.2494], ["Mg", "3a", 0, 0, 0.4484], ["Mg", "3a", 0, 0, 0.5994], ["Mg", "3a", 0, 0, 0.6489], ["Mg", "3a", 0, 0, 0.7234], ["Mg", "3a", 0, 0, 0.8493], ["Al", "3a", 0, 0, 0.3243], ["Al", "3a", 0, 0, 0.4001], ["Al", "3a", 0, 0, 0.5247], ["Al", "3a", 0, 0, 0.7995], ["Al", "3a", 0, 0, 0.9245], ["Al", "9b", 0.167, 0.833, 0.5577], ["Al", "9b", 0.1667, 0.8333, 0.9577], ["Al", "9b", 0.1691, 0.8309, 0.1577], ["Al", "9b", 0.1694, 0.8306, 0.3573], ["Al", "9b", 0.1712, 0.8288, 0.7575], ["O", "3a", 0, 0, 0.0762], ["O", "3a", 0, 0, 0.1707], ["O", "3a", 0, 0, 0.2769], ["O", "3a", 0, 0, 0.3741], ["O", "3a", 0, 0, 0.4768], ["O", "3a", 0, 0, 0.5715], ["O", "3a", 0, 0, 0.6761], ["O", "3a", 0, 0, 0.7732], ["O", "3a", 0, 0, 0.8769], ["O", "3a", 0, 0, 0.9717], ["O", "9b", 0.1485, 0.8515, 0.3065], ["O", "9b", 0.1477, 0.8523, 0.5069], ["O", "9b", 0.1487, 0.8513, 0.9066], ["O", "9b", 0.1528, 0.8472, 0.1055], ["O", "9b", 0.1539, 0.8461, 0.7049], ["O", "9b", 0.1698, 0.8302, 0.8091], ["O", "9b", 0.1734, 0.8266, 0.4092], ["O", "9b", 0.1844, 0.8156, 0.2085], ["O", "9b", 0.1849, 0.8151, 0.6084], ["O", "9b", 0.1874, 0.8126, 0.0085]], "relaxed_in": "r²SCAN", "starting_structure": "a calculated one from the Materials Project"}, "ground_state": {"method": "r²SCAN", "program": "dft", "energy_above_hull_meV_per_atom": 16, "magnetic_order": "none"}, "notes_on_the_results": {"notes": ["Every transition is moved up by 0.99 eV, which makes the least direct gap 6.26 eV, as in HSE06. That is also its band gap.", "The transition across r²SCAN's least direct gap, at Γ, is weak: its Kane energy 2|p|²/m is 0.37 eV, as a mean over polarisations (0.55 across c and 0.00 along c). That is summed over the 2 transitions within about 0.03 eV of the lowest. The first transition at that point whose mean Kane energy is 1 eV or more lies 0.45 eV higher.", "Direct absorption that is under 1 per μm, but can still matter in a thick piece, begins at the least direct gap of 6.26 eV.", "Some polarisation reaches 1 per μm at 6.65 eV, and at 6.76 eV all of them do, a spread of 0.10 eV. By axis, it is first reached at 6.76 eV across c and 6.65 eV along c.", "Up to 13 eV, the mean ε₂, smoothed by 0.1 eV, has a peak of 3.3 at 11.9 eV.", "The remaining notes are on the crystal's structure and ground state.", "The crystal lies 16 meV per atom above another structure of this formula, a measured one (COD 9005807) in space group Fd-3m."]}, "run_times": {"this_property": ["HSE06 single point with band energies (70 atoms, 16 k-points, bands at 3 k-points): 57 s on 32 vCPUs (AMD EPYC).", "r²SCAN single point with independent-particle optics (70 atoms, 25 k-points, 364 bands, k·p interpolation between the k-points): 96 s on 16 vCPUs (Intel Xeon).", "r²SCAN single point with independent-particle optics (70 atoms, 25 k-points, 1 k-point for the optics, 111 empty bands): 31 s on 16 vCPUs (AMD EPYC).", "Together these used 64 vCPU-minutes."]}}